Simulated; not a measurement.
{"formula": "TmHfF7", "space_group": "P2_1", "property": "Bader charges", "method": {"name": "r²SCAN, with Bader's analysis of the density", "program": "our DFT code", "known_error": "In our tests on ten compounds of lanthanides with 4f in the core, our DFT code's charge on the lanthanide was 0.03 to 0.08 e higher than VASP's, and no other element's differed by more."}, "notes": ["A Bader charge is not an oxidation state: in a salt it's usually smaller, and in an alloy it also counts how the atoms share the space.", "Our own script averages the atoms' charges, and gives any maximum of the density on a bond between two like atoms of a non-metal or metalloid to those atoms.", "The values leave out spin–orbit coupling.", "The remaining notes are on the crystal's structure and ground state.", "Tm is calculated as trivalent, with its 4f electrons held in the core, so their moment and levels are left out. Its PAW file is pslibrary's, regenerated with an added f projector that was set by agreement with VASP.", "Tm's empty 4f level may really lie below the conduction band, and narrow the gap.", "The gap in r²SCAN is usually too narrow, unless a real 4f level lies inside it.", "The ground state's values with spin–orbit coupling are our DFT code's without it, plus the changes that VASP finds in r²SCAN, since our DFT code can't add it with our PAW files that hold 4f electrons in the core."], "structure": {"cell": {"a": 5.931, "b": 5.696, "c": 8.101, "beta": 103.18}, "sites": [["Tm", "2a", 0.151, 0, 0.187], ["Hf", "2a", 0.3172, 0.9939, 0.7264], ["F", "2a", 0.0296, 0.284, 0.0141], ["F", "2a", 0.07, 0.2378, 0.7077], ["F", "2a", 0.0975, 0.7221, 0.7091], ["F", "2a", 0.2673, -0.0016, 0.4745], ["F", "2a", 0.3646, 0.9934, 0.9783], ["F", "2a", 0.4321, 0.2546, 0.2629], ["F", "2a", 0.4271, 0.7318, 0.2541]], "relaxed_in": "r²SCAN", "starting_structure": "a calculated one from the Materials Project"}, "values": {"mean_charges_e": {"Tm": 2.42, "Hf": 2.94, "F": -0.77}, "mean_basin_volumes_Å3": {"Tm": 11.5, "Hf": 9.8, "F": 15.2}}, "ground_state": {"method": "r²SCAN", "program": "our DFT code", "energy_above_hull_meV_per_atom": 12, "magnetic_order_without_4f_moments": "none"}, "notes_on_the_results": {"notes": ["The basins leave out 4% of the cell, where the density is under 0.001 electrons per bohr³."]}, "run_times": {"this_property": ["Our DFT code, r²SCAN single point with Bader charges (18 atoms, 160 k-points): 23 s on 16 vCPUs (Intel Xeon)."]}}